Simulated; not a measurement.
{"series": "Ions by the loss of OH from Sn(OH)X, in the gas", "what_changes": "the ligand X", "about": "These values are gathered from the members' own records, and the series may have further members that aren't given here. A pair of members is compared in the methods that have both. The methods disagree on it if two put it in opposite orders, each by more than any stated margin, and it's otherwise too close to tell if one is within that margin. Signs are counted likewise. A percentage is null where the mean size is within the margin. Agreement between methods doesn't show that they're right.", "quantities": [{"quantity": "the threshold at 0 K of dissociative attachment, with the electron on what is lost, in eV", "methods_and_checks": ["A threshold is the least energy that an electron has to bring for the parts at rest, with no barrier or resonance calculated, and a negative one means that the step gives out energy. Single points in PySCF, in a triple-zeta basis with diffuse functions (quadruple zeta for CCSD(T)), on ωB97X-D3(BJ) structures, with a shared spin–orbit shift and, unless the value is vertical, zero-point energy. A member may never have been made. Each ion has the lowest form that any start reached. Other isomers weren't searched for, and may lie lower. Thresholds of attachment aren't checked against measurements."], "members": [{"member": "e⁻ + SnCp(OH) → SnCp + OH⁻ (X = Cp)", "ωB97M-V": 2.32, "PBE0-D3(BJ)": 2.32, "r²SCAN-D4": 2.36, "B2GP-PLYP-D3(BJ)": 2.28, "CCSD(T)": 2.31}, {"member": "e⁻ + SnMe(OH) → SnMe + OH⁻ (X = Me)", "ωB97M-V": 2.21, "PBE0-D3(BJ)": 2.23, "r²SCAN-D4": 2.27, "B2GP-PLYP-D3(BJ)": 2.2, "CCSD(T)": 2.2}, {"member": "e⁻ + SnF(OH) → SnF + OH⁻ (X = F)", "ωB97M-V": 2.4, "PBE0-D3(BJ)": 2.42, "r²SCAN-D4": 2.46, "B2GP-PLYP-D3(BJ)": 2.39, "CCSD(T)": 2.39}, {"member": "e⁻ + SnCl(OH) → SnCl + OH⁻ (X = Cl)", "ωB97M-V": 2.27, "PBE0-D3(BJ)": 2.3, "r²SCAN-D4": 2.34, "B2GP-PLYP-D3(BJ)": 2.26, "CCSD(T)": 2.26}, {"member": "e⁻ + Sn(hmds)(OH) → Sn(hmds) + OH⁻ (X = hmds, bis(trimethylsilyl)amido)", "ωB97M-V": 2.31, "PBE0-D3(BJ)": 2.29, "r²SCAN-D4": 2.33, "B2GP-PLYP-D3(BJ)": 2.26}, {"member": "e⁻ + Sn(OH)2 → Sn(OH) + OH⁻ (X = OH, hydroxo)", "ωB97M-V": 2.38, "PBE0-D3(BJ)": 2.4, "r²SCAN-D4": 2.43, "B2GP-PLYP-D3(BJ)": 2.36, "CCSD(T)": 2.37}, {"member": "e⁻ + Sn(OH)(OiPr) → Sn(OiPr) + OH⁻ (X = OiPr, isopropoxo)", "ωB97M-V": 2.38, "PBE0-D3(BJ)": 2.39, "r²SCAN-D4": 2.42, "B2GP-PLYP-D3(BJ)": 2.34, "CCSD(T)": 2.36}, {"member": "e⁻ + Sn(OH)(acac) → Sn(acac) + OH⁻ (X = acac, acetylacetonato)", "ωB97M-V": 2.38, "PBE0-D3(BJ)": 2.35, "r²SCAN-D4": 2.38, "B2GP-PLYP-D3(BJ)": 2.32}, {"member": "e⁻ + Sn(OH)(Me-amd) → Sn(Me-amd) + OH⁻ (X = Me-amd, N,N'-dimethylacetamidinato)", "ωB97M-V": 2.23, "PBE0-D3(BJ)": 2.2, "r²SCAN-D4": 2.21, "B2GP-PLYP-D3(BJ)": 2.17, "CCSD(T)": 2.19}, {"member": "e⁻ + Sn(OH)(iPr-amd) → Sn(iPr-amd) + OH⁻ (X = iPr-amd, N,N'-diisopropylacetamidinato)", "ωB97M-V": 2.23, "PBE0-D3(BJ)": 2.2, "r²SCAN-D4": 2.21, "B2GP-PLYP-D3(BJ)": 2.16}, {"member": "e⁻ + Sn(OH)(dmap) → Sn(dmap) + OH⁻ (X = dmap, 1-dimethylamino-2-propoxo)", "ωB97M-V": 2.46, "PBE0-D3(BJ)": 2.4, "r²SCAN-D4": 2.45, "B2GP-PLYP-D3(BJ)": 2.4}, {"member": "e⁻ + Sn(OH)(dmamp) → Sn(dmamp) + OH⁻ (X = dmamp, 1-dimethylamino-2-methyl-2-propoxo)", "ωB97M-V": 2.5, "PBE0-D3(BJ)": 2.43, "r²SCAN-D4": 2.48, "B2GP-PLYP-D3(BJ)": 2.44}], "agreement": {"margin": 0.05, "all methods": {"on_each_member's_sign": {"agree": 12, "disagree": 0}, "on_each_pair's_order": {"agree": 40, "disagree": 0, "too_close_to_tell": 26}}, "PBE0-D3(BJ) against ωB97M-V": {"on_each_member's_sign": {"agree": 12, "disagree": 0}, "on_each_pair's_order": {"agree": 42, "disagree": 0, "too_close_to_tell": 24}, "mean_difference": -0.0117, "mean_absolute_difference_as_percent_of_the_mean_size": 1.2, "mean_absolute_difference_in_changes_between_members_as_percent_of_their_mean_size": 35.2}, "r²SCAN-D4 against ωB97M-V": {"on_each_member's_sign": {"agree": 12, "disagree": 0}, "on_each_pair's_order": {"agree": 43, "disagree": 0, "too_close_to_tell": 23}, "mean_difference": 0.0225, "mean_absolute_difference_as_percent_of_the_mean_size": 1.5, "mean_absolute_difference_in_changes_between_members_as_percent_of_their_mean_size": 37.3}, "B2GP-PLYP-D3(BJ) against ωB97M-V": {"on_each_member's_sign": {"agree": 12, "disagree": 0}, "on_each_pair's_order": {"agree": 47, "disagree": 0, "too_close_to_tell": 19}, "mean_difference": -0.0408, "mean_absolute_difference_as_percent_of_the_mean_size": 1.7, "mean_absolute_difference_in_changes_between_members_as_percent_of_their_mean_size": 23.8}, "CCSD(T) against ωB97M-V": {"on_each_member's_sign": {"agree": 7, "disagree": 0}, "on_each_pair's_order": {"agree": 14, "disagree": 0, "too_close_to_tell": 7}, "mean_difference": -0.0157, "mean_absolute_difference_as_percent_of_the_mean_size": 0.7, "mean_absolute_difference_in_changes_between_members_as_percent_of_their_mean_size": 11.2}}}, {"quantity": "the threshold at 0 K of dissociative ionisation, in eV", "methods_and_checks": ["A threshold is the least energy that an electron has to bring for the parts at rest, with no barrier or resonance calculated, and a negative one means that the step gives out energy. Single points in PySCF, in a triple-zeta basis with diffuse functions (quadruple zeta for CCSD(T)), on ωB97X-D3(BJ) structures, with a shared spin–orbit shift and, unless the value is vertical, zero-point energy. A member may never have been made. Each ion has the lowest form that any start reached. Other isomers weren't searched for, and may lie lower. The check that follows covers only the members that are marked as within it. On 16 measured thresholds of dissociative ionisation (of halomethanes, three hydrides and three carbonyls), ωB97M-V is off by a mean of 0.25 eV (2.1%), which passes the limit of 3% that was set beforehand, as do its trends."], "members": [{"member": "e⁻ + SnCp(OH) → SnCp⁺ + OH + 2 e⁻ (X = Cp)", "ωB97M-V": 9.12, "PBE0-D3(BJ)": 9.04, "r²SCAN-D4": 9.18, "B2GP-PLYP-D3(BJ)": 9.11, "CCSD(T)": 9.18}, {"member": "e⁻ + SnMe(OH) → SnMe⁺ + OH + 2 e⁻ (X = Me)", "ωB97M-V": 10.64, "PBE0-D3(BJ)": 10.59, "r²SCAN-D4": 10.75, "B2GP-PLYP-D3(BJ)": 10.66, "CCSD(T)": 10.75}, {"member": "e⁻ + SnF(OH) → SnF⁺ + OH + 2 e⁻ (X = F)", "ωB97M-V": 11.33, "PBE0-D3(BJ)": 11.29, "r²SCAN-D4": 11.41, "B2GP-PLYP-D3(BJ)": 11.34, "CCSD(T)": 11.4}, {"member": "e⁻ + SnCl(OH) → SnCl⁺ + OH + 2 e⁻ (X = Cl)", "ωB97M-V": 11.13, "PBE0-D3(BJ)": 11.07, "r²SCAN-D4": 11.19, "B2GP-PLYP-D3(BJ)": 11.13, "CCSD(T)": 11.2}, {"member": "e⁻ + Sn(hmds)(OH) → Sn(hmds)⁺ + OH + 2 e⁻ (X = hmds, bis(trimethylsilyl)amido)", "ωB97M-V": 9.73, "PBE0-D3(BJ)": 9.56, "r²SCAN-D4": 9.68, "B2GP-PLYP-D3(BJ)": 9.66}, {"member": "e⁻ + Sn(OH)2 → Sn(OH)⁺ + OH + 2 e⁻ (X = OH, hydroxo)", "ωB97M-V": 10.76, "PBE0-D3(BJ)": 10.72, "r²SCAN-D4": 10.84, "B2GP-PLYP-D3(BJ)": 10.76, "CCSD(T)": 10.86}, {"member": "e⁻ + Sn(OH)(OiPr) → Sn(OiPr)⁺ + OH + 2 e⁻ (X = OiPr, isopropoxo)", "ωB97M-V": 10.38, "PBE0-D3(BJ)": 10.29, "r²SCAN-D4": 10.37, "B2GP-PLYP-D3(BJ)": 10.3, "CCSD(T)": 10.44}, {"member": "e⁻ + Sn(OH)(acac) → Sn(acac)⁺ + OH + 2 e⁻ (X = acac, acetylacetonato)", "ωB97M-V": 9.69, "PBE0-D3(BJ)": 9.55, "r²SCAN-D4": 9.67, "B2GP-PLYP-D3(BJ)": 9.62}, {"member": "e⁻ + Sn(OH)(Me-amd) → Sn(Me-amd)⁺ + OH + 2 e⁻ (X = Me-amd, N,N'-dimethylacetamidinato)", "ωB97M-V": 9.55, "PBE0-D3(BJ)": 9.46, "r²SCAN-D4": 9.6, "B2GP-PLYP-D3(BJ)": 9.51, "CCSD(T)": 9.62}, {"member": "e⁻ + Sn(OH)(iPr-amd) → Sn(iPr-amd)⁺ + OH + 2 e⁻ (X = iPr-amd, N,N'-diisopropylacetamidinato)", "ωB97M-V": 9.42, "PBE0-D3(BJ)": 9.3, "r²SCAN-D4": 9.46, "B2GP-PLYP-D3(BJ)": 9.36}, {"member": "e⁻ + Sn(OH)(dmap) → Sn(dmap)⁺ + OH + 2 e⁻ (X = dmap, 1-dimethylamino-2-propoxo)", "ωB97M-V": 9.52, "PBE0-D3(BJ)": 9.37, "r²SCAN-D4": 9.48, "B2GP-PLYP-D3(BJ)": 9.43}, {"member": "e⁻ + Sn(OH)(dmamp) → Sn(dmamp)⁺ + OH + 2 e⁻ (X = dmamp, 1-dimethylamino-2-methyl-2-propoxo)", "ωB97M-V": 9.53, "PBE0-D3(BJ)": 9.35, "r²SCAN-D4": 9.47, "B2GP-PLYP-D3(BJ)": 9.41}], "agreement": {"margin": 0.05, "all methods": {"on_each_member's_sign": {"agree": 12, "disagree": 0}, "on_each_pair's_order": {"agree": 60, "disagree": 0, "too_close_to_tell": 6}}, "PBE0-D3(BJ) against ωB97M-V": {"on_each_member's_sign": {"agree": 12, "disagree": 0}, "on_each_pair's_order": {"agree": 61, "disagree": 0, "too_close_to_tell": 5}, "mean_difference": -0.101, "mean_absolute_difference_as_percent_of_the_mean_size": 1.0, "mean_absolute_difference_in_changes_between_members_as_percent_of_their_mean_size": 7.0}, "r²SCAN-D4 against ωB97M-V": {"on_each_member's_sign": {"agree": 12, "disagree": 0}, "on_each_pair's_order": {"agree": 60, "disagree": 0, "too_close_to_tell": 6}, "mean_difference": 0.025, "mean_absolute_difference_as_percent_of_the_mean_size": 0.5, "mean_absolute_difference_in_changes_between_members_as_percent_of_their_mean_size": 8.0}, "B2GP-PLYP-D3(BJ) against ωB97M-V": {"on_each_member's_sign": {"agree": 12, "disagree": 0}, "on_each_pair's_order": {"agree": 61, "disagree": 0, "too_close_to_tell": 5}, "mean_difference": -0.0425, "mean_absolute_difference_as_percent_of_the_mean_size": 0.5, "mean_absolute_difference_in_changes_between_members_as_percent_of_their_mean_size": 6.3}, "CCSD(T) against ωB97M-V": {"on_each_member's_sign": {"agree": 7, "disagree": 0}, "on_each_pair's_order": {"agree": 21, "disagree": 0}, "mean_difference": 0.0771, "mean_absolute_difference_as_percent_of_the_mean_size": 0.7, "mean_absolute_difference_in_changes_between_members_as_percent_of_their_mean_size": 2.3}}}, {"quantity": "the threshold at 0 K of dissociative attachment, with the electron on what remains, in eV", "methods_and_checks": ["A threshold is the least energy that an electron has to bring for the parts at rest, with no barrier or resonance calculated, and a negative one means that the step gives out energy. Single points in PySCF, in a triple-zeta basis with diffuse functions (quadruple zeta for CCSD(T)), on ωB97X-D3(BJ) structures, with a shared spin–orbit shift and, unless the value is vertical, zero-point energy. A member may never have been made. Each ion has the lowest form that any start reached. Other isomers weren't searched for, and may lie lower. Thresholds of attachment aren't checked against measurements."], "members": [{"member": "e⁻ + SnCp(OH) → SnCp⁻ (rearranged) + OH (X = Cp)", "note": "SnCp⁻ has 2 stretched or broken Sn–C bonds (3.60 Å). So this value isn't comparable with an intact ion's.", "ωB97M-V": 3.23, "PBE0-D3(BJ)": 3.03, "r²SCAN-D4": 3.04, "B2GP-PLYP-D3(BJ)": 3.23, "CCSD(T)": 3.23}, {"member": "e⁻ + SnMe(OH) → SnMe⁻ + OH (X = Me)", "ωB97M-V": 3.09, "PBE0-D3(BJ)": 2.87, "r²SCAN-D4": 2.84, "B2GP-PLYP-D3(BJ)": 3.1, "CCSD(T)": 3.05}, {"member": "e⁻ + SnF(OH) → SnF⁻ + OH (X = F)", "ωB97M-V": 3.05, "PBE0-D3(BJ)": 2.85, "r²SCAN-D4": 2.85, "B2GP-PLYP-D3(BJ)": 3.07, "CCSD(T)": 3.05}, {"member": "e⁻ + SnCl(OH) → SnCl⁻ + OH (X = Cl)", "ωB97M-V": 2.68, "PBE0-D3(BJ)": 2.5, "r²SCAN-D4": 2.51, "B2GP-PLYP-D3(BJ)": 2.7, "CCSD(T)": 2.68}, {"member": "e⁻ + Sn(hmds)(OH) → Sn(hmds)⁻ + OH (X = hmds, bis(trimethylsilyl)amido)", "ωB97M-V": 2.93, "PBE0-D3(BJ)": 2.73, "r²SCAN-D4": 2.72, "B2GP-PLYP-D3(BJ)": 2.95}, {"member": "e⁻ + Sn(OH)2 → Sn(OH)⁻ + OH (X = OH, hydroxo)", "ωB97M-V": 3.29, "PBE0-D3(BJ)": 3.08, "r²SCAN-D4": 3.08, "B2GP-PLYP-D3(BJ)": 3.31, "CCSD(T)": 3.28}, {"member": "e⁻ + Sn(OH)(OiPr) → Sn(OiPr)⁻ + OH (X = OiPr, isopropoxo)", "ωB97M-V": 3.16, "PBE0-D3(BJ)": 2.95, "r²SCAN-D4": 2.95, "B2GP-PLYP-D3(BJ)": 3.19, "CCSD(T)": 3.16}, {"member": "e⁻ + Sn(OH)(acac) → Sn(acac)⁻ + OH (X = acac, acetylacetonato)", "note": "The singlet of Sn(acac)⁻ lies too close to its triplet to be sure of its spin.", "ωB97M-V": 3.68, "PBE0-D3(BJ)": 3.38, "r²SCAN-D4": 3.36, "B2GP-PLYP-D3(BJ)": 3.69}, {"member": "e⁻ + Sn(OH)(Me-amd) → Sn(Me-amd)⁻ (rearranged) + OH (X = Me-amd, N,N'-dimethylacetamidinato)", "note": "Sn(Me-amd)⁻ has 1 stretched or broken Sn–N bond (3.16 Å). So this value isn't comparable with an intact ion's. The methods disagree on the spin of Sn(Me-amd)⁻: the singlet is lower in B2GP-PLYP-D3(BJ), by up to 0.02 eV. The relaxed Sn(Me-amd)⁻ is taken as the triplet in every method.", "ωB97M-V": 3.88, "PBE0-D3(BJ)": 3.66, "r²SCAN-D4": 3.64, "B2GP-PLYP-D3(BJ)": 3.88, "CCSD(T)": 3.86}, {"member": "e⁻ + Sn(OH)(iPr-amd) → Sn(iPr-amd)⁻ + OH (X = iPr-amd, N,N'-diisopropylacetamidinato)", "ωB97M-V": 3.81, "PBE0-D3(BJ)": 3.64, "r²SCAN-D4": 3.66, "B2GP-PLYP-D3(BJ)": 3.77}, {"member": "e⁻ + Sn(OH)(dmap) → Sn(dmap)⁻ (rearranged) + OH (X = dmap, 1-dimethylamino-2-propoxo)", "note": "Sn(dmap)⁻ has 1 stretched or broken Sn–N bond (4.56 Å). So this value isn't comparable with an intact ion's.", "ωB97M-V": 3.89, "PBE0-D3(BJ)": 3.64, "r²SCAN-D4": 3.64, "B2GP-PLYP-D3(BJ)": 3.95}, {"member": "e⁻ + Sn(OH)(dmamp) → Sn(dmamp)⁻ (rearranged) + OH (X = dmamp, 1-dimethylamino-2-methyl-2-propoxo)", "note": "Sn(dmamp)⁻ has 1 stretched or broken Sn–N bond (5.06 Å). So this value isn't comparable with an intact ion's.", "ωB97M-V": 3.78, "PBE0-D3(BJ)": 3.53, "r²SCAN-D4": 3.54, "B2GP-PLYP-D3(BJ)": 3.84}], "agreement": {"margin": 0.05, "all methods": {"on_each_member's_sign": {"agree": 12, "disagree": 0}, "on_each_pair's_order": {"agree": 58, "disagree": 1, "too_close_to_tell": 7}}, "PBE0-D3(BJ) against ωB97M-V": {"on_each_member's_sign": {"agree": 12, "disagree": 0}, "on_each_pair's_order": {"agree": 60, "disagree": 0, "too_close_to_tell": 6}, "mean_difference": -0.217, "mean_absolute_difference_as_percent_of_the_mean_size": 6.4, "mean_absolute_difference_in_changes_between_members_as_percent_of_their_mean_size": 8.0}, "r²SCAN-D4 against ωB97M-V": {"on_each_member's_sign": {"agree": 12, "disagree": 0}, "on_each_pair's_order": {"agree": 60, "disagree": 0, "too_close_to_tell": 6}, "mean_difference": -0.22, "mean_absolute_difference_as_percent_of_the_mean_size": 6.5, "mean_absolute_difference_in_changes_between_members_as_percent_of_their_mean_size": 10.2}, "B2GP-PLYP-D3(BJ) against ωB97M-V": {"on_each_member's_sign": {"agree": 12, "disagree": 0}, "on_each_pair's_order": {"agree": 61, "disagree": 0, "too_close_to_tell": 5}, "mean_difference": 0.0175, "mean_absolute_difference_as_percent_of_the_mean_size": 0.7, "mean_absolute_difference_in_changes_between_members_as_percent_of_their_mean_size": 6.0}, "CCSD(T) against ωB97M-V": {"on_each_member's_sign": {"agree": 7, "disagree": 0}, "on_each_pair's_order": {"agree": 19, "disagree": 0, "too_close_to_tell": 2}, "mean_difference": -0.01, "mean_absolute_difference_as_percent_of_the_mean_size": 0.3, "mean_absolute_difference_in_changes_between_members_as_percent_of_their_mean_size": 4.0}}}]}